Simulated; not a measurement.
{"formula": "Cs2LiCaCl5", "space_group": "Cmc2_1", "property": "Bader charges", "method": {"name": "r²SCAN+rVV10, with Bader's analysis of the density", "program": "our DFT code", "known_error": "In our tests on over 100 crystals, our DFT code's and VASP's mean charges of an element differed by 0.01 e in the median, and by about 0.3 e at most, in perchlorates, where our DFT code's match a calculation with all the electrons."}, "notes": ["A Bader charge is not an oxidation state: in a salt it's usually smaller, and in an alloy it also counts how the atoms share the space.", "Our own script averages the atoms' charges, and gives any maximum of the density on a bond between two like atoms of a non-metal or metalloid to those atoms.", "The remaining notes are on the crystal's structure and ground state.", "The gap of a halide in r²SCAN+rVV10 is typically 25 to 35% too narrow, by our tests."], "values": {"mean_charges_e": {"Cs": 0.86, "Li": 0.9, "Ca": 1.6, "Cl": -0.84}, "mean_basin_volumes_Å3": {"Cs": 37.3, "Li": 3.8, "Ca": 13.3, "Cl": 36.6}}, "structure": {"cell": {"a": 4.216, "b": 19.568, "c": 13.572}, "sites": [["Cs", "4a", 0, 0.1074, 0], ["Cs", "4a", 0, 0.1276, 0.3781], ["Li", "4a", 0, 0.436, 0.235], ["Ca", "4a", 0, 0.2078, 0.6694], ["Cl", "4a", 0, 0.0679, 0.6478], ["Cl", "4a", 0, 0.2845, 0.0384], ["Cl", "4a", 0, 0.3138, 0.301], ["Cl", "4a", 0, 0.3425, 0.6861], ["Cl", "4a", 0, 0.4956, 0.378]], "relaxed_in": "r²SCAN+rVV10", "starting_structure": "a calculated one from the Alexandria database"}, "ground_state": {"method": "r²SCAN+rVV10", "program": "our DFT code", "energy_above_hull_meV_per_atom": 40, "magnetic_order": "none"}, "run_times": {"this_property": ["Our DFT code, r²SCAN+rVV10 single point with Bader charges (18 atoms, 80 k-points): 33 s on 16 vCPUs (Intel Xeon)."]}}